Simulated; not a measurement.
{"formula": "BaAg2SiTe3Se", "space_group": "Cm", "property": "second-order optical susceptibility", "method": {"name": "r²SCAN perturbation theory to third order, for the electrons at low frequency with the ions held, on the structure from r²SCAN+rVV10", "program": "The DFT code, with our own scripts for the figures over directions", "known_error": "The error of these figures isn't known, since our tests against measurement counted no such run."}, "notes": ["The response has local fields but no excitons, and keeps r²SCAN's own gap, which is about 0.6 eV on its k-mesh, though a mesh can miss the band edges.", "The values leave out spin–orbit coupling.", "The remaining notes are on the crystal's structure and ground state.", "r²SCAN+rVV10 puts Cu's and Ag's filled d levels too high, so such a compound's gap is typically 0.6 to 1.1 eV too narrow, and can close."], "caution": "Some of these results are doubtful; see the notes after them.", "values": {"powder_d_pm_per_V": null, "largest_d_with_pump_and_harmonic_polarised_alike_pm_per_V": null}, "structure": {"cell": {"a": 8.71, "b": 10.627, "c": 6.682, "beta": 129}, "sites": [["Ag", "4b", 0, 0.2455, 0], ["Ba", "2a", 0.4704, 0, 0.4631], ["Si", "2a", 0.9923, 0, 0.5172], ["Te", "2a", 0.6442, 0, 0.1039], ["Te", "4b", 0.1497, 0.1951, 0.5064], ["Se", "2a", 0.0096, 0, 0.8706]], "relaxed_in": "r²SCAN+rVV10", "starting_structure": "a calculated one from the Open Quantum Materials Database"}, "ground_state": {"method": "r²SCAN+rVV10", "program": "dft", "energy_above_hull_meV_per_atom": 38, "magnetic_order": "none"}, "notes_on_the_results": {"notes": ["This run failed a check, so its figures are only in these notes, as calculated, and aren't given as values. In r²SCAN+rVV10 the least direct gap is only 0.54 eV, under our limit of 0.7 eV, below which a response of third order depends strongly on the gap, and may not be converged.", "d = χ⁽²⁾/2 in pm/V, with x along a, y along b and z normal to both: d₁₃ = −32.4, d₁₂ = +10.6, d₁₁ = −4.90, d₃₁ = −3.93, d₃₃ = −3.30, d₃₂ = −0.60, and symmetry gives the rest.", "Kurtz and Perry's root mean square over orientations, as for a powder, is 21.8 pm/V. With the pump and its harmonic polarised alike, d reaches 43.5 pm/V, at θ = 37° from z and φ = 0° from x.", "The electrons' refractive index at low frequency is 2.595 for light polarised at θ = 83° from z and φ = 180° from x; 2.883 at θ = 7° from z and φ = 0° from x; 2.927 along b (x lies along a, and z is normal to a and b). Miller's ratio, the powder's d over the cube of the mean susceptibility of 6.87, is 0.067 pm/V. The run bounds its own numerical error at 0.03 pm/V in an entry of d."]}, "run_times": {"this_property": ["r²SCAN DFPT Raman tensors and χ⁽²⁾ with their ground state (8 atoms, 4×4×4 k-mesh, 6×6×6 k-mesh for the density and further k-points of its own for the field's response): 59 min on 16 vCPUs (Intel Xeon)."]}}